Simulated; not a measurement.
{"formula": "WO2", "space_group": "P2_1/c", "property": "relaxed structure and ground state", "method": {"name": "HSEsol", "program": "dft", "in_general": "The crystal is relaxed with density functional theory in a plane-wave PAW code, using HSEsol, a hybrid of PBEsol with a quarter of exact exchange at short range, with spin. DFT starts from a learned potential's guess (PET-MAD or PET-OMat) where that lies near the starting structure, and from the starting structure too where the guess goes far. A few collinear magnetic orders are tried wherever a moment survives, and the relaxation keeps the starting symmetry unless such an order lowers it. All this is at 0 K, for perfectly ordered crystals, without zero-point energy, spin–orbit coupling, a Hubbard U or long-range dispersion forces. Here r²SCAN relaxes each crystal first and searches its magnetic orders. HSEsol then relaxes it again on a coarser k-mesh, and its energy is corrected to the usual mesh by the change that r²SCAN shows between the two. In HSE06, where we tested it, that leaves an error of about 2 meV per atom in an insulator, and up to 20 in a metal. Where both functionals give a crystal no moments and a gap of over 0.15 eV, and r²SCAN shows that the coarser mesh displaces its structure, that is corrected in the same way.", "caveats": ["HSEsol keeps HSE06's screening length, which HSE06's authors chose partly by its agreement with 13 solids' measured band gaps."]}, "notes": ["HSEsol began from r²SCAN's result, and ran on a coarser k-mesh. Its energy is corrected to the usual mesh by the change that r²SCAN shows between the two, which in a metal leaves it uncertain by 5 to 20 meV per atom."], "structure": {"cell": {"a": 5.507, "b": 4.883, "c": 5.627, "beta": 121}, "sites": [["W", "4e", 0.228, 0.0072, 0.2131], ["O", "4e", 0.1145, 0.7198, 0.3775], ["O", "4e", 0.3886, 0.1981, 0.592]], "relaxed_in": "HSEsol", "starting_structure": "a guess that was made from an entry of the Crystallography Open Database, and that a learned potential may have relaxed", "before_relaxation": {"space_group": "P2_1/c", "cell": {"a": 5.564, "b": 4.899, "c": 5.664, "beta": 120.44}, "sites": [["W", "4e", 0.2309, 0.0088, 0.2162], ["O", "4e", 0.1138, 0.7212, 0.3793], ["O", "4e", 0.3901, 0.1981, 0.5916]]}}, "values": {"volume_Å3_per_atom": 10.81, "density_g_per_cm3": 11.05, "formation_energy_eV_per_atom": -1.981, "band_gap_eV": 0.0, "magnetic_order": "none"}, "notes_on_the_results": {"notes": ["Relaxed WO₂: space group P2_1/c, 12 atoms in the primitive cell, 10.81 Å³ per atom, 11.05 g/cm³", "Neighbours: W has 6 O at 1.95 to 2.07 Å and 1 W at 2.42 Å [WO₆ octahedron, angles 83 to 105°]. O1 has 3 W (1 at 1.95, 1 at 1.98 and 1 at 1.99 Å). O2 has 3 W (1 at 1.98, 1 at 2.06 and 1 at 2.07 Å).", "Formation energy: −1.981 eV per atom, from bcc W (space group Im-3m) and O₂ molecules.", "Magnetism: no moments. No lower state with moments came from a search in r²SCAN, or from a start with high spins in HSEsol.", "r²SCAN had relaxed the crystal to 11.09 Å³ per atom.", "Band gap (HSEsol): none, or under 0.05 eV. The band edges aren't followed once the gap has closed, so how far the bands overlap or have crossed is unknown."]}, "run_times": {"this_calculation": ["The learned potential PET-MAD, first guess at the structure, which DFT may not use (12 atoms): 10 s on 4 vCPUs (Intel Xeon).", "r²SCAN single point, 9 runs (12 atoms): from 4 s (120 k-points, light settings) to 12 s (144 k-points, light settings) on 4 vCPUs, summing to 66 s.", "r²SCAN single point, 5 runs: from 4 s (12 atoms, 120 k-points, spin-polarised, light settings) to 20 s (12 atoms, 672 k-points) on 16 vCPUs, summing to 56 s.", "r²SCAN relaxation (12 atoms, 288 k-points, 7 steps): 15 s on 16 vCPUs (Intel Xeon).", "r²SCAN+U single point, 10 runs: from 4 s (12 atoms, 120 k-points, light settings) to 12 s (12 atoms, 120 k-points, spin-polarised, light settings) on 4 vCPUs (AMD EPYC), summing to 77 s.", "r²SCAN+U single point, 12 runs: from 5 s (24 atoms, 72 k-points, spin-polarised, light settings) to 21 s (12 atoms, 672 k-points) on 16 vCPUs, summing to 2.4 min.", "r²SCAN+U single point (12 atoms, 120 k-points, spin-polarised, light settings): 12 s on 16 vCPUs (AMD EPYC).", "r²SCAN+U search for the lowest filling of the orbitals (24 atoms, 12 k-points, spin-polarised, light settings): 53 s on 4 vCPUs (AMD EPYC).", "HSEsol single point, 8 runs: from 41 s (12 atoms, 96 k-points) to 4.7 min (24 atoms, 48 k-points, spin-polarised) on 16 vCPUs (AMD EPYC), summing to 23 min.", "PBEsol+U single point, 3 runs (spin-polarised): from 5 s (12 atoms, 3×3×3 k-mesh) to 5 s (24 atoms, 12 k-points) on 4 vCPUs (AMD EPYC), summing to 15 s.", "PBEsol+U search for the lowest filling of the orbitals (24 atoms, 12 k-points, spin-polarised, light settings): 27 s on 4 vCPUs (AMD EPYC).", "HSEsol relaxation (12 atoms, 96 k-points, 7 steps): 4.4 min on 16 vCPUs (AMD EPYC).", "Together these used 8.6 vCPU-hours."]}}